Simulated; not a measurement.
{"formula": "MnFeAs4", "space_group": "P2/m", "property": "altermagnetism and spin splitting", "method": {"name": "r²SCAN", "program": "dft", "known_error": "Its classing of a given order agreed with a second analysis for all 137 antiferromagnets in our tests, so it is as sure as the calculated order and structure."}, "notes": ["These values belong to the calculated collinear order, which may well not be the real one, and another order would have others.", "The remaining notes are on the crystal's structure and ground state.", "r²SCAN puts the magnetic metals Cr, Fe and Co too low in energy beside many of their compounds, so one that has been made can seem unstable, most of all where that element is among its competing phases.", "A non-collinear magnetic order, of which none was calculated, may be lower.", "r²SCAN can give a metal moments that are too large, or that the real one lacks, and can choose the wrong order."], "caution": "The crystal's structure or ground state is in some doubt; see the notes after the results.", "structure": {"cell": {"a": 5.225, "b": 3.129, "c": 6.093, "beta": 90.11}, "sites": [["Mn", "1a", 0, 0, 0], ["Fe", "1h", 0.5, 0.5, 0.5], ["As", "2m", 0.1888, 0, 0.622], ["As", "2n", 0.3296, 0.5, 0.1398]], "relaxed_in": "r²SCAN", "starting_structure": "a calculated one from the Open Quantum Materials Database"}, "values": {"is_altermagnet": false, "largest_spin_moment_within_a_sphere_μB": 3.01}, "ground_state": {"method": "r²SCAN", "program": "dft", "energy_above_hull_meV_per_atom": 12, "magnetic_order": "antiferromagnetic"}, "notes_on_the_results": {"notes": ["In the calculated order, spins are opposed in half of the Fe–Fe pairs at 3.13 Å and in half of the Mn–Mn pairs at 3.13 Å. The real crystal's pattern can be another.", "It isn't an altermagnet, since a translation takes one spin's atoms to the other's, which makes the two spins' bands the same at every k-point. None of the orders that were searched is one.", "The remaining notes are on the crystal's structure and ground state.", "In its magnetic order, a distortion shifts atoms by up to 0.05 Å, which is averaged out in the structure that is given."]}}